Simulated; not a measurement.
{"formula": "CsLuNiSe3", "space_group": "P2_1/m", "property": "electric field gradients and quadrupole couplings", "method": {"name": "r²SCAN+rVV10", "program": "our DFT code", "known_error": "In our tests on 74 crystals, none a known magnet or with a U, 83 quadrupole couplings lay typically 10% from the measured ones, but small ones can be far off, and in four salts with nearly degenerate d orbitals Fe's Mössbauer splittings were mostly 1.6 to 3 times too large."}, "notes": ["The gradients are for atoms at rest. Vzz is the tensor's principal value of largest size. A coupling is the size of eQVzz/h, for the isotope's tabulated quadrupole moment Q (Stone, IAEA, INDC(NDS)-0833, 2021). A site's number counts its element's sites in the structure's order.", "Spin–orbit coupling is left out, which can move the gradients at and beside Lu. In our tests it moved some heavy elements' by next to nothing, and Bi's in Bi₂Se₃ by over half.", "The gradient at Ni is less sure than the known error says. In our repeats of gradients over 0.3 × 10²¹ V/m² that passed our other checks, our DFT code's and VASP's sizes differed by over a quarter at 17 of 48 sites of Ni and 12 of 44 of Ir, against 4% of all others.", "The gradients are those of the magnetic state, whose order, uneven filling of the orbitals or slight distortion can give a site a gradient or an asymmetry that the structure's symmetry forbids. Where it makes a site's atoms differ, the largest is given. An NQR line leaves out the hyperfine field of that order, which would split it.", "The remaining notes are on the crystal's structure and ground state.", "r²SCAN's large moments can open a gap in a chalcogenide or pnictide of Fe, Co or Ni that is really a metal, as FeSe is, though a real gap may also be over twice as wide.", "r²SCAN+rVV10 can choose the wrong magnetic order, or give one to a crystal that really has none."], "caution": "Some of these results are doubtful; see the notes after them.", "structure": {"cell": {"a": 9.582, "b": 4.031, "c": 9.793, "beta": 112.38}, "sites": [["Cs", "2e", 0.2119, 0.25, 0.2433], ["Lu", "2e", 0.6688, 0.25, 0.1367], ["Ni", "2e", 0.0772, 0.25, 0.594], ["Se", "2e", 0.1259, 0.25, 0.8529], ["Se", "2e", 0.5214, 0.25, 0.8352], ["Se", "2e", 0.816, 0.25, 0.4528]], "relaxed_in": "r²SCAN+rVV10", "starting_structure": "a calculated one from the Open Quantum Materials Database"}, "values": {"sites": {"Cs": {"Vzz_1e21_V_per_m2": -7.87, "asymmetry": 0.54, "Vzz_axis": "at 34° to its shortest bond (to Se)", "isotope": "133Cs", "quadrupole_coupling_size_MHz": 0.652, "highest_NQR_line_MHz": 0.136}, "Lu": {"Vzz_1e21_V_per_m2": 5.79, "asymmetry": 0.23, "isotope": "175Lu", "quadrupole_coupling_size_MHz": 488, "highest_NQR_line_MHz": 104}, "Ni": {"Vzz_1e21_V_per_m2": -4.65, "asymmetry": 0.91, "isotope": "61Ni", "quadrupole_coupling_size_MHz": 18.2, "highest_NQR_line_MHz": 10.3}, "Se1": {"Vzz_1e21_V_per_m2": 15.0, "asymmetry": 0.09}, "Se2": {"Vzz_1e21_V_per_m2": 1.64, "asymmetry": 0.36}, "Se3": {"Vzz_1e21_V_per_m2": -12.5, "asymmetry": 0.27}}}, "ground_state": {"method": "r²SCAN+rVV10", "program": "our DFT code", "energy_above_hull_meV_per_atom": 53, "magnetic_order": "antiferromagnetic"}, "notes_on_the_results": {"notes": ["Where the asymmetry is near 1, Vzz's sign and axis say little.", "The remaining notes are on the crystal's structure and ground state.", "In its magnetic order, a distortion strains the crystal by up to 0.7% and shifts atoms by up to 0.03 Å, which is averaged out in the structure that is given."]}, "run_times": {"this_property": ["Our DFT code, r²SCAN+rVV10 single point with electric field gradients (24 atoms, 160 k-points, spin-polarised): 4.9 min on 16 vCPUs (Intel Xeon)."]}}